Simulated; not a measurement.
{"capacitor": "A film of wurtzite Ga₀.₆₇Sc₀.₃₃N (0001), 8 cation planes thick, at the polar bulk's lattice, between Rh(111) electrodes", "model": "It's a periodic stack at 0 K, which starts as one domain with abrupt, coherent interfaces, though the search may move their outermost anions. One slab of the electrode joins the film's top to the next image's bottom, which shorts the capacitor. The cell's area is 85.2 Å², each plane has 9 of the film's cations, and the electrodes are strained onto it. The alloy is one ordered arrangement, with the same composition in every layer, and its rarer cations in zigzag chains of neighbours across the film, so its gap can differ from a random alloy's. Unless a change is named, the film starts stoichiometric, in whole bilayers. Polarisation is counted from the flat, layered form's, so it points to the metal-polar face.", "method": "Plane-wave PAW DFT in VASP 6.6.1 at 520 eV, with 2 irreducible k-points, Gaussian smearing of 0.15 eV and no spin. For each face the learned potential PET-MAD proposed structures, from a basin-hopping search of the registry and the outermost atoms' places, at one orientation of the electrode. Where it found several low ones, they were ranked by three DFT steps each, in a film of 6 cation planes whose middle was held as in the bulk. The whole stack's atoms and its third cell vector were then relaxed in r²SCAN+rVV10, with PET-MAD proposing the steps. Every other method is a single point on that structure. A barrier is the distance from the Fermi level to the film's band edge, extrapolated to its outermost cations along the straight line of the electrostatic potential at its middle's atoms, whose slope is the field. In a polar (001) fluorite that line is fitted with a tail from each face, which falls to 31% a plane, so its field is the one that the middle would have without the faces' distortions. r²SCAN+rVV10's edges are those of a crystal that repeats the film's middle, on a Γ-centred mesh and without spin–orbit coupling. Each other method's edges are those, moved by its difference from r²SCAN+rVV10 in the bulk. r²SCAN+rVV10, PBEsol, LDA and RPBE, whose gaps are too small, are each self-consistent in the whole stack. The values with HSE06's edges keep r²SCAN+rVV10's potential and Fermi level in the stack. The polarisation is the Berry phase of the crystal that repeats the middle, and the displacement field adds the electrons' response to the film's field, by PBEsol's optical permittivity. A layer's offset is null where it lacks a fifth or more of the bulk's anions. A contact is a pair within 1.2 times the sum of its covalent radii, and isn't a bond where anions lie between two metals.", "known_errors": "These ideal interfaces miss our marks against measured ones, which are rough, oxidised and full of defects. Our 52 barriers with HSE06's edges are a mean of 0.6 eV (28%) off, counting three that we couldn't calculate as wholly wrong, and their changes between electrodes 0.47 eV (94%), with 71% of signs right. In GaN the Fermi level always came out too near the valence band, by up to 1.2 eV. In our own tests, HSE06 in the whole stack differed from its edges alone by a mean of 0.15 eV, and by up to 0.7 (25%). An electrode twice as thick moved two stacks' barriers by up to 0.07 eV (3%), and Quantum ESPRESSO matched VASP's PBEsol barriers to a mean of 0.01 eV (under 1%). The barriers' changes on switching also miss our mark. Eight are a mean of 0.7 eV (130%) from measured ones, which is worse than guessing no change. SrRuO₃'s screening length on BaTiO₃ is 2.1 and 3.4 times two measured ones. An electrode twice as thick moved two stacks' changes by 0.05 eV (14 and 10%). Faces of nearly the same energy can have very different barriers, and the search can miss a lower one. Between HfO₂, Hf₀.₅Zr₀.₅O₂ and ZrO₂ on one electrode, beyond the usual shift between those films, 30% of the barriers differed by over 0.25 eV (14% of their mean), and the worst by 2.5 eV, which can reverse the change on switching. So such a difference may come from the face that was found, and not from the film or electrode.", "numerical_checks": "The relaxation took 5 DFT points, and left a largest force of 0.027 eV/Å. A single point with spin, repeated with a tighter tolerance as it hadn't settled, ended with no moment over 0.05 µB. A finer k-mesh moves PBEsol's barriers by up to 0.011 eV (0.3% of its gap), and the voltage across the film from 0.286 to 0.285 V (by 0%).", "the_film's_bulk": {"lattice": "stress-free", "atoms_in_its_cell": 12, "that_cell's_r²SCAN+rVV10_edges_A": [5.725, 5.725, 5.174], "angles_deg": [90.0, 90.0, 120.0], "gaps_eV": {"r²SCAN+rVV10": 3.49, "PBEsol": 3.05, "LDA": 3.09, "RPBE": 3.19, "HSE06": 4.32}, "the_polar_phase's_r²SCAN+rVV10_polarisation_across_the_film_uC_per_cm2": 114.9, "its_PBEsol_optical_permittivity": 6.32}, "the_electrodes": {"crystal": "fcc Rh", "face": "Rh(111)", "r²SCAN+rVV10_bulk_a_b_c_A": [3.795, 3.795, 3.795], "principal_strains_to_fit_the_film_percent": [2.5, 2.5], "atomic_planes": 5, "atoms_in_its_first_plane": {"Rh": 13}}, "on_switching": {"about": "The downward state is the upward one inverted. Each polarity has its own lowest interfaces, so these include any change in their bonding or registry, which a real electrode may not follow. The effective screening length is ε₀ times the barrier's change over the displacement field's, and is negative where that bonding outweighs the imperfect screening.", "either_electrode": {"electron_barrier_with_the_polarisation_pointing_away_less_towards_it_eV": {"r²SCAN+rVV10": -0.29, "PBEsol": -0.29, "LDA": -0.28, "RPBE": -0.28, "the_methods_agree_in_sign": "yes", "PBEsol_on_a_finer_k-mesh": -0.28}, "r²SCAN+rVV10_effective_screening_length_A": -0.011}}, "polarised_upwards": {"outcome": "It stays polar, with 101% of the bulk's polarisation across its middle.", "between_the_outermost_cation_planes_A": 18.19, "barriers_at_the_bottom_and_top_eV": {"HSE06's edges on r²SCAN+rVV10's line-up": {"for_electrons": [2.22, 2.51], "for_holes": [2.11, 1.82]}, "r²SCAN+rVV10": {"for_electrons": [1.89, 2.18], "for_holes": [1.6, 1.32]}, "PBEsol": {"for_electrons": [1.6, 1.88], "for_holes": [1.46, 1.17]}, "LDA": {"for_electrons": [1.65, 1.93], "for_holes": [1.45, 1.18]}, "RPBE": {"for_electrons": [1.7, 1.98], "for_holes": [1.49, 1.21]}, "PBEsol_on_a_finer_k-mesh": {"for_electrons": [1.61, 1.89], "for_holes": [1.45, 1.16]}}, "upward_field_in_the_film_MV_per_cm": {"r²SCAN+rVV10": 1.6, "PBEsol": 1.6, "LDA": 1.5, "RPBE": 1.5}, "r²SCAN+rVV10_in_the_middle": {"upward_polarisation_of_its_structure_at_no_field_uC_per_cm2": 115.9, "upward_displacement_field_uC_per_cm2": 116.8, "strain_across_the_film_percent": 0.1}, "r²SCAN+rVV10_cation_planes_from_the_bottom": {"height_A": [0.0, 2.6, 5.19, 7.78, 10.37, 12.96, 15.55, 18.19], "cations'_offset_above_their_layer's_anions_A": [0.57, 0.59, 0.59, 0.59, 0.59, 0.59, 0.58, 0.64], "that_offset_in_the_bulk_A": [0.58, 0.58, 0.58, 0.58, 0.58, 0.58, 0.58, 0.58], "states_at_the_Fermi_level_per_eV_and_cation": [0.057, 0.0051, 0.00074, 0.00015, 0.00038, 0.0023, 0.02, 0.057], "cations'_mean_Bader_charge_e": [1.67, 1.7, 1.7, 1.7, 1.7, 1.7, 1.69, 1.51]}, "r²SCAN+rVV10_interfaces": {"bottom": {"outermost_cations_to_the_electrode's_first_plane_A": 2.55, "that_plane's_buckling_A": 0.32, "outermost_non-metals'_heights_beyond_those_cations_A": {"N": [0.38, 0.42, 0.51, 0.51, 0.57, 0.57, 0.65, 0.77, 0.77]}, "contacts_from_the_film_to_the_electrode": [{"pair": "N–Rh", "per_nm2": 14.1, "shortest_and_mean_A": [2.05, 2.18]}, {"pair": "Sc–Rh", "per_nm2": 15.3, "shortest_and_mean_A": [2.68, 3.25]}, {"pair": "Ga–Rh", "per_nm2": 14.1, "shortest_and_mean_A": [2.75, 2.96]}], "Bader_charge_of_the_electrode's_nearer_half_e_per_nm2": 1.82, "outermost_non-metals'_mean_Bader_charges_e": {"N": -1.47}, "search": "PET-MAD relaxed 192 structures, and DFT tried 4. In J/m² over the chosen one they had 0.00, 0.23, 0.27, 0.32 in r²SCAN+rVV10, roughly, and 0.00, 0.27, 0.30, 0.31 on PET-MAD."}, "top": {"outermost_cations_to_the_electrode's_first_plane_A": 2.37, "that_plane's_buckling_A": 0.24, "outermost_non-metals'_heights_beyond_those_cations_A": {"N": [-0.68, -0.68, -0.67, -0.67, -0.66, -0.66, -0.63, -0.63, -0.51]}, "contacts_from_the_film_to_the_electrode": [{"pair": "Ga–Rh", "per_nm2": 15.3, "shortest_and_mean_A": [2.48, 2.73]}, {"pair": "Sc–Rh", "per_nm2": 14.1, "shortest_and_mean_A": [2.63, 3.11]}], "Bader_charge_of_the_electrode's_nearer_half_e_per_nm2": -2.79, "outermost_non-metals'_mean_Bader_charges_e": {"N": -1.63}, "search": "PET-MAD relaxed 192 structures, and DFT tried 4. In J/m² over the chosen one they had 0.00, 0.21, 0.26, 0.12 in r²SCAN+rVV10, roughly, and 0.00, 0.14, 0.17, 0.17 on PET-MAD."}}, "r²SCAN+rVV10_structure": {"formula": "Ga48N72Sc24Rh65", "cell_A": [[0.0, 9.916, 0.0], [-8.587, 4.958, 0.0], [1.048, 0.273, 31.722]], "only_these_atoms_are_printed": "those from 0.7 Å inside the outermost cations' planes to 3.7 Å outside", "atoms_x_y_z_A": "Rh -0.07 9.87 -2.77; Rh -4.64 8.74 -2.58; Rh -7.36 9.42 -2.57; Rh -5.42 11.44 -2.57; Rh -6.76 6.90 -2.56; Rh -2.76 10.52 -2.55; Rh -7.89 12.20 -2.55; Rh -0.87 2.47 -2.54; Rh -1.86 7.93 -2.54; Rh -3.99 6.15 -2.51; Rh -3.48 3.37 -2.51; Rh -6.09 4.37 -2.48; Rh -1.33 5.20 -2.46; N -6.83 8.13 -0.77; N -6.78 11.64 -0.77; N -3.76 9.87 -0.65; N -1.04 1.78 -0.57; N -1.15 8.12 -0.57; N -3.89 3.15 -0.51; N -3.98 6.65 -0.51; N -6.59 4.85 -0.42; N -0.93 4.97 -0.38; Sc -5.81 9.87 -0.11; Sc -0.09 9.88 -0.09; Sc -2.97 4.92 0.01; Ga -5.80 6.57 0.02; Ga -0.07 6.62 0.02; Ga -2.87 11.55 0.03; Ga -5.73 13.11 0.04; Ga -0.04 3.30 0.04; Ga -2.97 8.20 0.04; N -5.76 6.62 17.51; N -0.01 3.18 17.51; N -2.85 8.08 17.52; N -8.57 11.63 17.52; N -0.19 9.85 17.53; N -5.84 9.85 17.53; N -5.73 13.06 17.56; N -2.85 1.69 17.56; N -3.04 4.90 17.68; Sc -6.78 4.88 18.14; Ga -6.74 8.21 18.14; Sc -3.82 9.83 18.15; Sc -0.98 4.94 18.17; Ga -0.99 1.61 18.19; Ga -6.72 11.49 18.19; Ga -3.93 6.58 18.22; Ga -3.89 3.21 18.25; Ga -1.01 8.19 18.27; Rh -3.39 4.82 20.40; Rh -5.42 12.80 20.50; Rh -2.75 2.10 20.51; Rh -1.42 6.74 20.56; Rh -8.04 13.56 20.57; Rh -0.10 1.38 20.57; Rh -7.37 10.89 20.58; Rh -2.07 9.37 20.58; Rh -4.08 7.48 20.59; Rh -6.05 5.60 20.61; Rh -6.72 8.23 20.62; Rh -0.74 4.00 20.62; Rh -4.77 10.13 20.64"}}, "run_times": ["r²SCAN+rVV10 relaxation of the film's bulk crystal in VASP (12 atoms): 2,626 s on 32 vCPUs (AMD EPYC).", "r²SCAN+rVV10, PBEsol, LDA, RPBE, TASK band edges of the film's bulk crystal in VASP (12 atoms): 239 s on 32 vCPUs (AMD EPYC).", "HSE06 band edges of the film's bulk crystal in VASP (12 atoms): 3,749 s on 32 vCPUs (AMD EPYC).", "r²SCAN+rVV10 Berry phases and PBEsol optical permittivity of the film's bulk crystal in VASP (12 atoms): 886 s on 32 vCPUs (AMD EPYC).", "r²SCAN+rVV10 relaxation of an electrode's bulk crystal in VASP (4 atoms): 387 s on 16 vCPUs (AMD EPYC).", "search for an interface's structure with the learned potential PET-MAD, 2 runs (137 atoms): 502 to 601 s each on 32 vCPUs (AMD EPYC, Intel Xeon).", "first relaxation of a capacitor with the learned potential PET-MAD, 8 runs (173 to 209 atoms): 18 to 24 s each on 8 vCPUs (AMD EPYC, Intel Xeon).", "r²SCAN+rVV10 relaxation of a capacitor in VASP, with steps from PET-MAD, 8 runs (173 to 209 atoms): 2,482 to 7,790 s each on 32 vCPUs (AMD EPYC, Intel Xeon).", "r²SCAN+rVV10 single point of a capacitor in VASP, with Bader charges by critic2 (209 atoms): 2,568 s on 32 vCPUs (Intel Xeon).", "PBEsol, LDA, RPBE single points of a capacitor in VASP (209 atoms): 2,426 s on 32 vCPUs (Intel Xeon).", "PBEsol single point of a capacitor in VASP (209 atoms): 2,092 s on 32 vCPUs (Intel Xeon).", "r²SCAN+rVV10 single point of a capacitor with spin in VASP (209 atoms): 6,115 s on 32 vCPUs (AMD EPYC).", "tighter r²SCAN+rVV10 single point of a capacitor with spin in VASP (209 atoms): 12,355 s on 32 vCPUs (AMD EPYC).", "r²SCAN+rVV10 band edges and Berry phase of a crystal that repeats the film's middle in VASP (12 atoms): 82 s on 32 vCPUs (AMD EPYC)."]}